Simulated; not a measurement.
{"formula": "ZrS2", "space_group": "P-3m1", "property": "the optical frequencies, with the atoms that move in each", "method": {"name": "lattice dynamics at Γ, starting from the crystal as relaxed in r²SCAN+D3", "program": "our DFT code", "run_in": "r²SCAN+D3", "as_run": ["Our DFT code calculated the vibrations at Γ by perturbation theory in r²SCAN+D3, for the relaxed crystal."], "in_general": "The harmonic frequencies at the zone centre of the primitive cell are calculated in the ground state's own method and magnetic order, for a metal or an insulator. They leave out the longitudinal shift, anharmonicity and the rest of the zone, so they can't show that a crystal is stable. Against 15 or more crystals' measurements, r²SCAN's and HSE06's highest frequency was typically 2 or 3% off, more if soft. Our DFT code gives the force constants, or VASP the forces on displaced atoms, from which our own scripts take them. The scripts impose the crystal's symmetry and the acoustic sum rule, and find the modes."}, "notes": ["Our DFT code calculated the vibrations at Γ by perturbation theory in r²SCAN+D3, for the relaxed crystal."], "values": {"lowest_optical_vibration_at_Γ_in_cm⁻¹": 164, "highest_vibration_at_Γ_without_the_longitudinal_shift_in_cm⁻¹": 329}, "structure": {"cell": {"a": 3.671, "c": 5.844}, "sites": [["Zr", "1a", 0, 0, 0], ["S", "2d", "1/3", "2/3", 0.2466]], "relaxed_in": "r²SCAN+D3", "starting_structure": "a calculated one from the Materials Project"}, "notes_on_the_results": {"notes": ["Optical vibrations at Γ in cm⁻¹, each with the element that has the largest share of its kinetic energy: 164 (×2, 59% S), 256 (×2, 100% S), 324 (100% S), 329 (59% S). In a polar crystal these are the transverse frequencies.", "Each element's frequency in cm⁻¹, if one of its atoms moved in every primitive cell, all in step, with the other atoms held, as a root mean square over sites and directions: Zr 149 and S 235. That leaves out the forces between an atom and its own copies, the nearest 3.7 Å away, so an atom that moved alone could be far faster. The root mean square of all the frequencies at Γ, with the three acoustic ones as zero, is 211 cm⁻¹."]}, "run_times": {"this_calculation": ["Our DFT code, r²SCAN+D3 DFPT Γ-point phonons with their ground state (3 atoms, 288 k-points): 29 s on 4 vCPUs (Intel Xeon)."]}}